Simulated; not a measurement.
{"formula": "PtHI", "space_group": "Ama2", "property": "Bader charges", "method": {"name": "r²SCAN+rVV10, with Bader's analysis of the density", "program": "our DFT code", "known_error": "In our tests on over 100 crystals, our DFT code's and VASP's mean charges of an element differed by 0.01 e in the median, and by about 0.3 e at most, in perchlorates, where our DFT code's match a calculation with all the electrons."}, "notes": ["A Bader charge is not an oxidation state: in a salt it's usually smaller, and in an alloy it also counts how the atoms share the space.", "Our own script averages the atoms' charges, and gives any maximum of the density on a bond between two like atoms of a non-metal or metalloid to those atoms.", "The values leave out spin–orbit coupling.", "The remaining notes are on the crystal's structure and ground state.", "In our tests on compounds of Rh, Ir, Pd, Pt or Au with oxygen or a halogen, the gap in r²SCAN+rVV10 was typically 30 to 50% narrower than HSE06's, which may itself be too wide.", "With spin–orbit coupling a gap in r²SCAN+rVV10 is usually too narrow, so it needn't be nearer the real one than the gap without."], "structure": {"cell": {"a": 3.914, "b": 15.918, "c": 4.11}, "sites": [["Pt", "4b", 0.25, 0.0578, 0], ["H", "4a", 0, 0, 0.2522], ["I", "4b", 0.25, 0.3405, 0.3353]], "relaxed_in": "r²SCAN+rVV10", "starting_structure": "a calculated one from the Open Quantum Materials Database"}, "values": {"mean_charges_e": {"Pt": 0.06, "H": -0.02, "I": -0.04}, "mean_basin_volumes_Å3": {"Pt": 22.5, "H": 4.6, "I": 36.9}}, "ground_state": {"method": "r²SCAN+rVV10", "program": "our DFT code", "energy_above_hull_meV_per_atom": 13, "magnetic_order": "none"}, "notes_on_the_results": {"notes": ["The remaining notes are on the crystal's structure and ground state.", "The crystal's relaxation began in space group Pm with 6 atoms in the primitive cell, and ended within 0.03 Å of the higher symmetry of space group Ama2."]}, "run_times": {"this_property": ["Our DFT code, r²SCAN+rVV10 single point with Bader charges (6 atoms, 324 k-points): 21 s on 4 vCPUs (AMD EPYC)."]}}